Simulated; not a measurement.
{"series": "Wet etching of SiF₃–CH₃, with 3 further water molecules", "what_changes": "the etchant", "about": "These values are gathered from the members' own records, and the series may have further members that aren't given here. A pair of members is compared in the methods that have both. The methods disagree on it if two put it in opposite orders, each by more than any stated margin, and it's otherwise too close to tell if one is within that margin. Signs are counted likewise. A percentage is null where the mean size is within the margin. Agreement between methods doesn't show that they're right.", "quantities": [{"quantity": "the free-energy barrier at 25 °C, in kJ/mol, as the largest rise from the separate reactants, their complex or an intermediate", "methods_and_checks": ["Each cluster is a free molecule, whose name gives the bond that breaks after a dash, or as atoms 1 and 2 of its SMILES, and one step's rate isn't a film's etch rate. The functionals' values are def2-TZVPD single points by PySCF 2.15.1, in SMD water unless another continuum is named, on B3LYP-D4's structures, which a learned potential proposed, and with B3LYP-D4's vibrations. Any CCSD(T) is Psi4 1.11's DLPNO, with MP2's correction to the basis limit and ωB97M-V's solvation. The separate reactants are the cluster alone, and the etchant with its waters, each at 1 mol/L but for water, which is pure. Every method's barrier is along the path whose top is the lowest found by ωB97M-V, though it may start from a minimum beside that path, and every method's highest free energy is on that same path, which needn't be the lowest by the other methods. These calculations missed their check against measurements. ωB97M-V's barriers are 13 kJ/mol (17%) off on average for molecules in water, and order 49 of 53 clearly different pairs rightly, but its differences are about as far off as the measured ones are large. Against films' etch rates it's 27 kJ/mol (30%) off for Si, Ge and their compounds, and 44 (54%) too low for metals' oxides. It orders only 24 of 35 clear pairs of films rightly, and wrongly makes nitride faster than silica in dilute HF, and Ge slower than Si in H₂O₂.", {"for": ["OH⁻", "H₃O⁺ (hydrolysis)", "water, helped by NH₃", "water, helped by ethylenediamine", "OH⁻ with N(CH₃)₄⁺"], "about": "Water's own path also runs in such a bath, so a barrier above water's doesn't mean that this etchant slows the step."}, {"for": ["H₃O⁺ (hydrolysis)"], "about": "H₃O⁺ has to stay beside the bond, and one of its own few waters attacks, so its barrier is probably higher than in a bath. "}, {"for": ["two HF", "HF with H₃O⁺", "F⁻ with NH₄⁺", "OH⁻ with N(CH₃)₄⁺", "H₂O₂ with F⁻, as an oxidant", "H₂SO₅, as an oxidant"], "about": "The etchant's parts start together, and the cost of bringing them together from a dilute bath is left out."}, {"for": ["H₂O₂, as an oxidant", "HO₂⁻, as an oxidant", "peracetic acid, as an oxidant", "H₂O₂ with F⁻, as an oxidant", "H₂SO₅, as an oxidant"], "about": "In our oxidations by peroxides, ωB97M-V is on average 14 kJ/mol (about 12% of the barrier) above CCSD(T) at 100 highest saddles whose O–O is over 1.7 Å, by up to 49, but on average level with it at 292 shorter ones. So a barrier with a long O–O is probably too high, and its choice between two mechanisms with unlike O–O lengths is unreliable."}, {"for": ["H₂O₂, as an oxidant", "HO₂⁻, as an oxidant", "peracetic acid, as an oxidant", "H₂O₂ with F⁻, as an oxidant", "H₂SO₅, as an oxidant"], "about": "The products' complex is the lowest oxidised form that was found, which may lie further steps beyond the last saddle."}], "members": [{"member": "water", "note": "Associative.", "ωB97M-V": 152.8, "PBE0-D3(BJ)": 147.9, "r²SCAN-D4": 134.0, "LC-ωPBE-D3(BJ)": 149.2, "CCSD(T)": 166.3, "ωB97M-V in C-PCM": 161.5}, {"member": "OH⁻", "note": "Associative.", "ωB97M-V": 140.0, "PBE0-D3(BJ)": 135.2, "r²SCAN-D4": 125.2, "LC-ωPBE-D3(BJ)": 138.6, "CCSD(T)": 148.3, "ωB97M-V in C-PCM": 135.6}, {"member": "H₃O⁺ (hydrolysis)", "note": "Associative.", "PBE0-D3(BJ)": 178.3, "r²SCAN-D4": 164.7, "LC-ωPBE-D3(BJ)": 182.0, "CCSD(T)": 198.6, "ωB97M-V in C-PCM": 198.5}, {"member": "HF", "note": "Associative.", "ωB97M-V": 141.5, "PBE0-D3(BJ)": 139.0, "r²SCAN-D4": 124.7, "LC-ωPBE-D3(BJ)": 141.8, "CCSD(T)": 150.3, "ωB97M-V in C-PCM": 149.0}, {"member": "F⁻", "note": "Associative.", "ωB97M-V": 126.2, "PBE0-D3(BJ)": 125.4, "r²SCAN-D4": 111.0, "LC-ωPBE-D3(BJ)": 128.9, "CCSD(T)": 135.1, "ωB97M-V in C-PCM": 124.0}, {"member": "HF₂⁻", "note": "Associative.", "ωB97M-V": 116.9, "PBE0-D3(BJ)": 123.1, "r²SCAN-D4": 99.0, "LC-ωPBE-D3(BJ)": 127.3, "CCSD(T)": 132.7, "ωB97M-V in C-PCM": 117.6}, {"member": "two HF", "note": "Associative. Its zero leaves out the coming together of HF and HF from a dilute bath, whose free energy is +4 kJ/mol by ωB97M-V at 1 mol/L, from three waters round each.", "ωB97M-V": 141.2, "PBE0-D3(BJ)": 141.7, "r²SCAN-D4": 123.0, "LC-ωPBE-D3(BJ)": 143.7, "CCSD(T)": 151.9, "ωB97M-V in C-PCM": 154.6}, {"member": "HF with H₃O⁺", "note": "Associative. Its zero leaves out the coming together of HF and H₃O⁺ from a dilute bath, whose free energy is +21 kJ/mol by ωB97M-V at 1 mol/L, from three waters round each.", "ωB97M-V": 151.5, "PBE0-D3(BJ)": 152.6, "r²SCAN-D4": 139.1, "LC-ωPBE-D3(BJ)": 155.3, "CCSD(T)": 158.2, "ωB97M-V in C-PCM": 165.1}, {"member": "F⁻ with NH₄⁺", "note": "Associative. Its zero leaves out the coming together of F⁻ and NH₄⁺ from a dilute bath, whose free energy is −6 kJ/mol by ωB97M-V at 1 mol/L, from three waters round each.", "ωB97M-V": 133.1, "PBE0-D3(BJ)": 135.0, "r²SCAN-D4": 118.6, "LC-ωPBE-D3(BJ)": 139.3, "CCSD(T)": 146.8, "ωB97M-V in C-PCM": 128.7}, {"member": "H₃PO₄", "note": "Associative.", "ωB97M-V": 161.1, "PBE0-D3(BJ)": 154.4, "r²SCAN-D4": 140.4, "LC-ωPBE-D3(BJ)": 158.5, "ωB97M-V in C-PCM": 162.8}, {"member": "water, helped by NH₃", "note": "Associative.", "ωB97M-V": 144.0, "PBE0-D3(BJ)": 140.3, "r²SCAN-D4": 131.1, "LC-ωPBE-D3(BJ)": 141.0, "CCSD(T)": 150.6, "ωB97M-V in C-PCM": 139.5}, {"member": "water, helped by ethylenediamine", "note": "Associative.", "ωB97M-V": 136.9, "PBE0-D3(BJ)": 137.6, "r²SCAN-D4": 124.7, "LC-ωPBE-D3(BJ)": 141.7, "ωB97M-V in C-PCM": 140.7}, {"member": "OH⁻ with N(CH₃)₄⁺", "note": "Associative. Its zero leaves out the coming together of C₄H₁₂N⁺ and OH⁻ from a dilute bath, whose free energy is +6 kJ/mol by ωB97M-V at 1 mol/L, from three waters round each.", "ωB97M-V": 145.8, "PBE0-D3(BJ)": 142.6, "r²SCAN-D4": 131.0, "LC-ωPBE-D3(BJ)": 146.5, "ωB97M-V in C-PCM": 148.2}, {"member": "NH₂O⁻", "note": "Associative.", "ωB97M-V": 123.8, "PBE0-D3(BJ)": 131.6, "r²SCAN-D4": 121.1, "LC-ωPBE-D3(BJ)": 126.9, "CCSD(T)": 136.5, "ωB97M-V in C-PCM": 139.5}, {"member": "H₂O₂, as an oxidant", "note": "Oxidation in several steps.", "ωB97M-V": 141.1, "PBE0-D3(BJ)": 122.5, "r²SCAN-D4": 79.5, "LC-ωPBE-D3(BJ)": 163.1, "CCSD(T)": 135.4, "ωB97M-V in C-PCM": 142.0}, {"member": "HO₂⁻, as an oxidant", "note": "Oxidation in several steps. Its record lists a doubt.", "ωB97M-V": 134.8, "PBE0-D3(BJ)": 108.9, "r²SCAN-D4": 63.6, "LC-ωPBE-D3(BJ)": 161.4, "CCSD(T)": 98.6, "ωB97M-V in C-PCM": 139.0}, {"member": "peracetic acid, as an oxidant", "note": "Oxidation in several steps.", "ωB97M-V": 138.8, "PBE0-D3(BJ)": 122.3, "LC-ωPBE-D3(BJ)": 158.2, "ωB97M-V in C-PCM": 158.1}, {"member": "H₂O₂ with F⁻, as an oxidant", "note": "Oxidation in several steps. Its zero leaves out the coming together of F⁻ and H₂O₂ from a dilute bath, whose free energy is −6 kJ/mol by ωB97M-V at 1 mol/L, from three waters round each.", "ωB97M-V": 146.8, "PBE0-D3(BJ)": 137.6, "r²SCAN-D4": 92.0, "LC-ωPBE-D3(BJ)": 174.1, "CCSD(T)": 149.9, "ωB97M-V in C-PCM": 140.1}, {"member": "H₂SO₅, as an oxidant", "note": "Oxidation in several steps. Its zero leaves out the coming together of HSO₅⁻ and H₃O⁺ from a dilute bath, whose free energy is +20 kJ/mol by ωB97M-V at 1 mol/L, from three waters round each. Its record lists a doubt.", "ωB97M-V": 158.6, "PBE0-D3(BJ)": 135.2, "r²SCAN-D4": 97.6, "LC-ωPBE-D3(BJ)": 176.6, "ωB97M-V in C-PCM": 180.5}]}, {"quantity": "the path's highest free energy above the separate reactants at 25 °C, in kJ/mol", "methods_and_checks": ["Each cluster is a free molecule, whose name gives the bond that breaks after a dash, or as atoms 1 and 2 of its SMILES, and one step's rate isn't a film's etch rate. The functionals' values are def2-TZVPD single points by PySCF 2.15.1, in SMD water unless another continuum is named, on B3LYP-D4's structures, which a learned potential proposed, and with B3LYP-D4's vibrations. Any CCSD(T) is Psi4 1.11's DLPNO, with MP2's correction to the basis limit and ωB97M-V's solvation. The separate reactants are the cluster alone, and the etchant with its waters, each at 1 mol/L but for water, which is pure. Every method's barrier is along the path whose top is the lowest found by ωB97M-V, though it may start from a minimum beside that path, and every method's highest free energy is on that same path, which needn't be the lowest by the other methods. These calculations missed their check against measurements. ωB97M-V's barriers are 13 kJ/mol (17%) off on average for molecules in water, and order 49 of 53 clearly different pairs rightly, but its differences are about as far off as the measured ones are large. Against films' etch rates it's 27 kJ/mol (30%) off for Si, Ge and their compounds, and 44 (54%) too low for metals' oxides. It orders only 24 of 35 clear pairs of films rightly, and wrongly makes nitride faster than silica in dilute HF, and Ge slower than Si in H₂O₂.", {"for": ["OH⁻", "H₃O⁺ (hydrolysis)", "water, helped by NH₃", "water, helped by ethylenediamine", "OH⁻ with N(CH₃)₄⁺"], "about": "Water's own path also runs in such a bath, so a barrier above water's doesn't mean that this etchant slows the step."}, {"for": ["H₃O⁺ (hydrolysis)"], "about": "H₃O⁺ has to stay beside the bond, and one of its own few waters attacks, so its barrier is probably higher than in a bath. "}, {"for": ["two HF", "HF with H₃O⁺", "F⁻ with NH₄⁺", "OH⁻ with N(CH₃)₄⁺", "H₂O₂ with F⁻, as an oxidant", "H₂SO₅, as an oxidant"], "about": "The etchant's parts start together, and the cost of bringing them together from a dilute bath is left out."}, {"for": ["H₂O₂, as an oxidant", "HO₂⁻, as an oxidant", "peracetic acid, as an oxidant", "H₂O₂ with F⁻, as an oxidant", "H₂SO₅, as an oxidant"], "about": "In our oxidations by peroxides, ωB97M-V is on average 14 kJ/mol (about 12% of the barrier) above CCSD(T) at 100 highest saddles whose O–O is over 1.7 Å, by up to 49, but on average level with it at 292 shorter ones. So a barrier with a long O–O is probably too high, and its choice between two mechanisms with unlike O–O lengths is unreliable."}, {"for": ["H₂O₂, as an oxidant", "HO₂⁻, as an oxidant", "peracetic acid, as an oxidant", "H₂O₂ with F⁻, as an oxidant", "H₂SO₅, as an oxidant"], "about": "The products' complex is the lowest oxidised form that was found, which may lie further steps beyond the last saddle."}], "members": [{"member": "water", "ωB97M-V": 152.8, "PBE0-D3(BJ)": 147.9, "r²SCAN-D4": 134.0, "LC-ωPBE-D3(BJ)": 149.2, "CCSD(T)": 166.3, "ωB97M-V in C-PCM": 161.5}, {"member": "OH⁻", "ωB97M-V": 93.1, "PBE0-D3(BJ)": 98.5, "r²SCAN-D4": 83.7, "LC-ωPBE-D3(BJ)": 97.7, "CCSD(T)": 105.2, "ωB97M-V in C-PCM": 86.2}, {"member": "H₃O⁺ (hydrolysis)", "PBE0-D3(BJ)": 178.3, "r²SCAN-D4": 164.7, "LC-ωPBE-D3(BJ)": 182.0, "CCSD(T)": 198.6, "ωB97M-V in C-PCM": 198.5}, {"member": "HF", "ωB97M-V": 141.5, "PBE0-D3(BJ)": 139.0, "r²SCAN-D4": 124.7, "LC-ωPBE-D3(BJ)": 141.8, "CCSD(T)": 150.3, "ωB97M-V in C-PCM": 149.0}, {"member": "F⁻", "ωB97M-V": 122.4, "PBE0-D3(BJ)": 125.4, "r²SCAN-D4": 107.9, "LC-ωPBE-D3(BJ)": 128.9, "CCSD(T)": 133.6, "ωB97M-V in C-PCM": 116.2}, {"member": "HF₂⁻", "ωB97M-V": 116.9, "PBE0-D3(BJ)": 123.1, "r²SCAN-D4": 99.0, "LC-ωPBE-D3(BJ)": 127.3, "CCSD(T)": 132.7, "ωB97M-V in C-PCM": 117.6}, {"member": "two HF", "ωB97M-V": 141.2, "PBE0-D3(BJ)": 141.7, "r²SCAN-D4": 123.0, "LC-ωPBE-D3(BJ)": 143.7, "CCSD(T)": 151.9, "ωB97M-V in C-PCM": 154.6}, {"member": "HF with H₃O⁺", "ωB97M-V": 151.5, "PBE0-D3(BJ)": 152.6, "r²SCAN-D4": 139.1, "LC-ωPBE-D3(BJ)": 155.3, "CCSD(T)": 158.2, "ωB97M-V in C-PCM": 165.1}, {"member": "F⁻ with NH₄⁺", "ωB97M-V": 133.1, "PBE0-D3(BJ)": 135.0, "r²SCAN-D4": 118.6, "LC-ωPBE-D3(BJ)": 139.3, "CCSD(T)": 146.8, "ωB97M-V in C-PCM": 128.7}, {"member": "H₃PO₄", "ωB97M-V": 161.1, "PBE0-D3(BJ)": 154.4, "r²SCAN-D4": 140.4, "LC-ωPBE-D3(BJ)": 158.5, "ωB97M-V in C-PCM": 162.8}, {"member": "water, helped by NH₃", "ωB97M-V": 131.3, "PBE0-D3(BJ)": 131.2, "r²SCAN-D4": 115.1, "LC-ωPBE-D3(BJ)": 127.9, "CCSD(T)": 147.3, "ωB97M-V in C-PCM": 133.7}, {"member": "water, helped by ethylenediamine", "ωB97M-V": 112.7, "PBE0-D3(BJ)": 116.4, "r²SCAN-D4": 99.6, "LC-ωPBE-D3(BJ)": 113.7, "ωB97M-V in C-PCM": 117.3}, {"member": "OH⁻ with N(CH₃)₄⁺", "ωB97M-V": 91.1, "PBE0-D3(BJ)": 97.7, "r²SCAN-D4": 84.7, "LC-ωPBE-D3(BJ)": 95.2, "ωB97M-V in C-PCM": 85.6}, {"member": "NH₂O⁻", "ωB97M-V": 73.5, "PBE0-D3(BJ)": 88.3, "r²SCAN-D4": 76.8, "LC-ωPBE-D3(BJ)": 79.8, "CCSD(T)": 91.1, "ωB97M-V in C-PCM": 82.0}, {"member": "H₂O₂, as an oxidant", "ωB97M-V": 141.1, "PBE0-D3(BJ)": 122.5, "r²SCAN-D4": 79.5, "LC-ωPBE-D3(BJ)": 163.1, "CCSD(T)": 135.4, "ωB97M-V in C-PCM": 142.0}, {"member": "HO₂⁻, as an oxidant", "ωB97M-V": 106.8, "PBE0-D3(BJ)": 86.2, "r²SCAN-D4": 38.4, "LC-ωPBE-D3(BJ)": 137.3, "CCSD(T)": 76.6, "ωB97M-V in C-PCM": 102.0}, {"member": "peracetic acid, as an oxidant", "ωB97M-V": 138.8, "PBE0-D3(BJ)": 122.3, "LC-ωPBE-D3(BJ)": 158.2, "ωB97M-V in C-PCM": 158.1}, {"member": "H₂O₂ with F⁻, as an oxidant", "ωB97M-V": 146.8, "PBE0-D3(BJ)": 137.6, "r²SCAN-D4": 92.0, "LC-ωPBE-D3(BJ)": 174.1, "CCSD(T)": 149.9, "ωB97M-V in C-PCM": 140.1}, {"member": "H₂SO₅, as an oxidant", "ωB97M-V": 158.6, "PBE0-D3(BJ)": 135.2, "r²SCAN-D4": 97.6, "LC-ωPBE-D3(BJ)": 176.6, "ωB97M-V in C-PCM": 180.5}]}, {"quantity": "the free energy of the whole reaction with the neutral reagent, between separate molecules with no explicit water at 25 °C, in kJ/mol", "methods_and_checks": ["Each cluster is a free molecule, whose name gives the bond that breaks after a dash, or as atoms 1 and 2 of its SMILES, and one step's rate isn't a film's etch rate. The functionals' values are def2-TZVPD single points by PySCF 2.15.1, in SMD water unless another continuum is named, on B3LYP-D4's structures, which a learned potential proposed, and with B3LYP-D4's vibrations. Any CCSD(T) is Psi4 1.11's DLPNO, with MP2's correction to the basis limit and ωB97M-V's solvation. The separate reactants are the cluster alone, and the etchant with its waters, each at 1 mol/L but for water, which is pure.", "Against eight measured equilibria, ωB97M-V's net reactions are 28 kJ/mol (109%) too favourable for the four in which HF replaces a borate's OH, and 6 (47%) off on average for the rest.", {"for": ["HF"], "about": "Against the NBS tables (Wagman et al., J. Phys. Chem. Ref. Data 11, Suppl. 2, 1982), ωB97M-V in SMD hydrates a lone HF 14 kJ/mol (43%) too weakly, and a water 4 kJ/mol (16%) too strongly, which by itself makes the side with HF too high."}], "members": [{"member": "water", "ωB97M-V": -81.3, "PBE0-D3(BJ)": -76.2, "r²SCAN-D4": -86.6, "LC-ωPBE-D3(BJ)": -76.2, "CCSD(T)": -84.9, "ωB97M-V in C-PCM": -90.8}, {"member": "HF", "ωB97M-V": -93.1, "PBE0-D3(BJ)": -87.0, "r²SCAN-D4": -101.4, "LC-ωPBE-D3(BJ)": -85.7, "CCSD(T)": -99.3, "ωB97M-V in C-PCM": -100.1}, {"member": "H₃PO₄", "ωB97M-V": -56.9, "PBE0-D3(BJ)": -52.2, "r²SCAN-D4": -61.7, "LC-ωPBE-D3(BJ)": -53.2, "CCSD(T)": -62.4, "ωB97M-V in C-PCM": -65.6}, {"member": "H₂O₂, as an oxidant", "ωB97M-V": -306.4, "PBE0-D3(BJ)": -300.3, "r²SCAN-D4": -303.6, "LC-ωPBE-D3(BJ)": -305.1, "CCSD(T)": -318.5, "ωB97M-V in C-PCM": -309.6}, {"member": "peracetic acid, as an oxidant", "ωB97M-V": -309.8, "PBE0-D3(BJ)": -301.3, "r²SCAN-D4": -297.5, "LC-ωPBE-D3(BJ)": -309.5, "CCSD(T)": -319.1, "ωB97M-V in C-PCM": -311.0}, {"member": "H₂SO₅, as an oxidant", "ωB97M-V": -328.6, "PBE0-D3(BJ)": -322.3, "r²SCAN-D4": -318.2, "LC-ωPBE-D3(BJ)": -330.8, "CCSD(T)": -338.3, "ωB97M-V in C-PCM": -330.8}], "agreement": {"margin": 4.0, "all methods": {"on_each_member's_sign": {"agree": 6, "disagree": 0}, "on_each_pair's_order": {"agree": 14, "disagree": 1}}, "PBE0-D3(BJ) against ωB97M-V": {"on_each_member's_sign": {"agree": 6, "disagree": 0}, "on_each_pair's_order": {"agree": 14, "disagree": 0, "too_close_to_tell": 1}, "mean_difference": 6.13, "mean_absolute_difference_as_percent_of_the_mean_size": 3.1, "mean_absolute_difference_in_changes_between_members_as_percent_of_their_mean_size": 1.0}, "r²SCAN-D4 against ωB97M-V": {"on_each_member's_sign": {"agree": 6, "disagree": 0}, "on_each_pair's_order": {"agree": 14, "disagree": 0, "too_close_to_tell": 1}, "mean_difference": 1.18, "mean_absolute_difference_as_percent_of_the_mean_size": 3.7, "mean_absolute_difference_in_changes_between_members_as_percent_of_their_mean_size": 7.0}, "LC-ωPBE-D3(BJ) against ωB97M-V": {"on_each_member's_sign": {"agree": 6, "disagree": 0}, "on_each_pair's_order": {"agree": 14, "disagree": 0, "too_close_to_tell": 1}, "mean_difference": 2.6, "mean_absolute_difference_as_percent_of_the_mean_size": 1.7, "mean_absolute_difference_in_changes_between_members_as_percent_of_their_mean_size": 2.9}, "CCSD(T) against ωB97M-V": {"on_each_member's_sign": {"agree": 6, "disagree": 0}, "on_each_pair's_order": {"agree": 14, "disagree": 0, "too_close_to_tell": 1}, "mean_difference": -7.73, "mean_absolute_difference_as_percent_of_the_mean_size": 3.9, "mean_absolute_difference_in_changes_between_members_as_percent_of_their_mean_size": 2.6}, "ωB97M-V in C-PCM against ωB97M-V": {"on_each_member's_sign": {"agree": 6, "disagree": 0}, "on_each_pair's_order": {"agree": 14, "disagree": 0, "too_close_to_tell": 1}, "mean_difference": -5.3, "mean_absolute_difference_as_percent_of_the_mean_size": 2.7, "mean_absolute_difference_in_changes_between_members_as_percent_of_their_mean_size": 2.9}}}]}